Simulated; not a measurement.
{"formula": "Ru3Pt5", "space_group": "P4/mmm", "property": "electric field gradients and quadrupole couplings", "method": {"name": "r²SCAN", "program": "dft", "known_error": "In our tests on 74 crystals, none a known magnet or with a U, 83 quadrupole couplings lay typically 10% from the measured ones, but small ones can be far off, and in four salts with nearly degenerate d orbitals Fe's Mössbauer splittings were mostly 1.6 to 3 times too large."}, "notes": ["Spin–orbit coupling is left out, which can move the gradients at and beside Pt. In our tests it moved some heavy elements' by next to nothing, and Bi's in Bi₂Se₃ by over half.", "The gradients are those of the magnetic state, whose order, uneven filling of the orbitals or slight distortion can give a site a gradient or an asymmetry that the structure's symmetry forbids.", "The remaining notes are on the crystal's structure and ground state.", "The magnetic orders were compared without spin–orbit coupling, which is strong on Ru, and can change which is lowest."], "caution": "Some of these results are doubtful; see the notes after them.", "values": {"sites": null}, "structure": {"cell": {"a": 2.729, "c": 15.704}, "sites": [["Ru", "1a", 0, 0, 0], ["Ru", "2h", 0.5, 0.5, 0.376], ["Pt", "1b", 0, 0, 0.5], ["Pt", "2g", 0, 0, 0.2555], ["Pt", "2h", 0.5, 0.5, 0.1204]], "relaxed_in": "r²SCAN", "starting_structure": "a calculated one from the Alexandria database"}, "ground_state": {"method": "r²SCAN", "program": "dft", "energy_above_hull_meV_per_atom": 51, "magnetic_order": "ferrimagnetic", "kind_of_order_is_decided_in_this_method": false}, "notes_on_the_results": {"notes": ["The gradients are for atoms at rest. Vzz is the tensor's principal value of largest size, in 10²¹ V/m², and η its asymmetry. A site's number counts its element's sites in the structure's order. None is given as a value, since a gradient at Pt didn't settle.", "At Pt1, Vzz = −1.23 along c and η = 0.", "The gradient at Pt2 didn't settle, since its Vzz of about +0.47 changes by 0.15 on a coarser mesh of k-points.", "The gradient at Pt3 didn't settle, since its Vzz of about +0.35 changes by 0.18 on a coarser mesh of k-points.", "By Löwdin's projections, Pt1's d orbitals hold 8.81 electrons, and dxy + dx²−y² − (dxz + dyz)/2 − dz² is +0.02, with z along the axis of Vzz. These counts move charge from anions to cations, so they compare only between sites with like neighbours, and to about 0.03 electron. A positive imbalance makes Vzz more positive, but uneven p orbitals, which aren't counted, often outweigh it.", "Vzz at other sites: Ru1 −1.01, Ru2 −1.27.", "At another element's site that isn't called unsure, a coarser mesh of k-points may change the gradient by up to a quarter, or by 0.04 × 10²¹ V/m² where it is small.", "The remaining notes are on the crystal's structure and ground state.", "The magnetic order is undecided, since the lowest states are too close to rank with confidence. DFT often gives a metal weak moments that the real one lacks, so this one's may not be real."]}, "run_times": {"this_property": ["r²SCAN single point with electric field gradients, 2 runs (8 atoms, spin-polarised, 800 eV cutoff): 74 s (1,734 k-points) and 80 s (3,528 k-points) on 16 vCPUs.", "r²SCAN single point (8 atoms, 784 k-points, spin-polarised): 2.7 min on 4 vCPUs (Intel Xeon).", "Together these used 52 vCPU-minutes."]}}